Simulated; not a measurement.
{"formula": "ZnInGaO4", "space_group": "R3m", "property": "core-level binding energy in X-ray photoemission", "of": {"line": "In 3d5/2"}, "method": {"name": "HSE06 without the valence electrons' spin–orbit coupling, with a core electron taken out of one atom in a supercell of 63 atoms, and the valence electrons relaxed (ΔSCF)", "program": "dft", "known_error": "In our tests without moments, this calculation in HSE06 put 15 measured lines of elements past Ti too low by 0.4 to 2.8 eV, so only differences between one element's crystals should be set against measurements."}, "notes": ["The hole leaves the supercell charged. The DFT code adds 0.56 eV for its periodic images, with the electrons' permittivity of 4.1 that it gives in r²SCAN.", "Counted from the valence band's top, an energy tells as much of that top as of the atom's charge, and a spectrum that is counted from the Fermi level would lie higher.", "The energies are the calculation's own, with no measured line to set their scale. In the supercell, the DFT code's search for a lower state of the electrons was off. Satellites, vibrations and surfaces are left out.", "The remaining notes are on the crystal's structure and ground state.", "The gap of an oxide of Zn, Cd, In or tetravalent Sn in r²SCAN is often half the real one."], "structure": {"cell": {"a": 3.311, "c": 25.764}, "sites": [["Zn", "3a", 0, 0, 0], ["In", "3a", 0, 0, 0.2157], ["Ga", "3a", 0, 0, 0.4316], ["O", "3a", 0, 0, 0.0977], ["O", "3a", 0, 0, 0.3553], ["O", "3a", 0, 0, 0.5074], ["O", "3a", 0, 0, 0.9235]], "relaxed_in": "r²SCAN", "starting_structure": "a calculated one from the Materials Project"}, "values": {"binding_energy_from_the_valence_band_top_eV": 439.42, "counted_from": "the valence band's top"}, "ground_state": {"method": "r²SCAN", "program": "dft", "energy_above_hull_meV_per_atom": 22, "magnetic_order": "none"}, "notes_on_the_results": {"notes": ["The same calculation in plain r²SCAN gives 442.69 eV. Part of that difference is the core's own, and alike in all of the element's crystals."]}, "run_times": {"this_property": ["HSE06 single point (7 atoms, 100 k-points): 11 s on 16 vCPUs (AMD EPYC).", "r²SCAN DFPT permittivity and Born charges with their ground state (7 atoms, 338 k-points, further k-points of its own for the field's response): 18 s on 16 vCPUs (AMD EPYC).", "pydefect, image-charge correction: 2 s on 4 vCPUs (AMD EPYC).", "HSE06 ΔSCF core-level binding energy from a ground state and a spin-polarised core-hole run (63 atoms, 15 k-points): 19 min on 32 vCPUs (AMD EPYC).", "r²SCAN single point (7 atoms, 135 k-points): 6 s on 4 vCPUs (AMD EPYC).", "r²SCAN ΔSCF core-level binding energy from a ground state and a spin-polarised core-hole run (63 atoms, 15 k-points): 86 s on 16 vCPUs (AMD EPYC).", "Together these used 11 vCPU-hours."]}}